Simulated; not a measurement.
{"material": "amorphous Hf₄₆Si₃₆Zr₁₈ oxide", "family": "amorphous high-κ oxides", "design": {"base": "Hf", "second": "Si", "second_percent": 36, "third": "Zr", "third_percent": 18, "fourth": null, "fourth_percent": 0, "nitrogen": 0}, "nominal_atomic_percent": {"Hf": 15.33, "O": 66.67, "Si": 12.0, "Zr": 6.0}, "method": "The learned potential PET-MAD-S 1.6 cooled 6 melts of about 100 atoms (starting temperature 4100 to 4500 K) at 89 to 99 K/ps, with its pressure corrected to DFT's, to 45% of their starting temperature, and then to 300 K in a few ps. r²SCAN+rVV10 then relaxed each glass's atoms and volume at 0 K. Springs kept the hot anions from pairing. So fast a quench leaves more disorder than a real glass has, and the composition may really crystallise or unmix. VASP then calculated the cells in r²SCAN+rVV10 at one k-point, without spin. A cell counts as relaxed if no force is over 0.15 eV/Å. A learned potential proposes how the ions follow a strain or a field, and directions in which it slides are pinned. That can leave one cell's modulus a fifth too high. The moduli are Voigt's averages, an upper bound. Neighbours are counted within 1.32 times the cation's usual distance to its three nearest anions, and their means are over the cations. The mean bond length averages each kind of bond's median. The formation energy is from the elements' crystals and molecules, whose runs had their own cutoff and k-meshes, with no correction. The electrons' responses are plain r²SCAN's. The spectrum is of independent electrons on a finer mesh, with the empty bands raised by HSE06's shift. Tauc's line is fitted where α is 30,000 to 200,000 per cm, and no gap is given where it ends well below the cells' lowest transitions. The index is at 633 nm, from ε∞ in a finite field, with that spectrum's dispersion.", "check_against_measurements": {"summary": "Against measurements on dense films and bulk glasses of oxides and oxynitrides, this method's mean error, and its root-mean-square error in a change, were: density 1% low and 5% (45 cases); Young's modulus 18% low and 21% (29 cases); index 1% high and 3% (34 cases); dielectric constant κ 3% low and 37% (76 cases); Tauc gap 13% low and 23% (31 cases, and 1 with no value). Over amorphous materials of all sorts, they were 1% high and 2% for 50 bond lengths, and 1% high and 13% for 53 coordination numbers. No formation energy or thermal conductivity was compared.", "properties": {"density": {"bar": "met", "least_change_taken_as_resolved": "12%"}, "Young's modulus": {"bar": "missed, with an error in a change of 21% (23% among films), against a bar of 11% and 64% for predicting no change", "least_change_taken_as_resolved": "26%"}, "refractive index": {"bar": "missed, with an error in a change of 4.1% among films, against a bar of 3.5% and 19% for predicting no change", "least_change_taken_as_resolved": "7%"}, "dielectric constant κ": {"bar": "missed, with an error in a change of 37% (45% among films), against a bar of 15% and 90% for predicting no change", "least_change_taken_as_resolved": "57%"}, "Tauc gap": {"bar": "missed, with an error in a change of 23%, against a bar of 9% and 39% for predicting no change", "least_change_taken_as_resolved": "26%"}, "mean bond length": {"bar": "missed, with an error in a change of 2.7% among films, against a bar of 2% and 22% for predicting no change", "least_change_taken_as_resolved": "4%"}, "mean coordination number": {"bar": "missed, with an error in a change of 13% (15% among films), against a bar of 10% and 69% for predicting no change", "least_change_taken_as_resolved": "17%"}}}, "density_g_per_cm3": {"mean": 6.059, "standard_error": 0.06, "cells": 6}, "youngs_modulus_gpa": {"mean": 104.788, "standard_error": 7.305, "cells": 6}, "refractive_index": {"mean": 1.885, "standard_error": 0.012, "cells": 4}, "static_dielectric_constant": {"mean": 12.201, "standard_error": 0.429, "cells": 4}, "tauc_gap_ev": {"mean": 5.594, "standard_error": 0.048, "cells": 4}, "mean_coordination": {"mean": 5.41, "standard_error": 0.045, "cells": 6}, "mean_bond_length_angstrom": {"mean": 1.979, "standard_error": 0.005, "cells": 6}, "formation_energy_ev_per_atom": {"mean": -3.399, "standard_error": 0.006, "cells": 6}, "reuss_lower_bound_on_youngs_modulus_gpa": 96.159, "neighbours": {"Hf": {"O": {"number": 6.196, "median_distance_angstrom": 2.103}}, "O": {"Hf": {"number": 1.425, "median_distance_angstrom": 2.103}, "Si": {"number": 0.73, "median_distance_angstrom": 1.634}, "Zr": {"number": 0.55, "median_distance_angstrom": 2.118}}, "Si": {"O": {"number": 4.056, "median_distance_angstrom": 1.634}}, "Zr": {"O": {"number": 6.111, "median_distance_angstrom": 2.118}}}, "spectrum": {"note": "Near and below the gap it includes the defect states that so fast a quench leaves.", "photon_energy_ev": [4.6, 5.1, 5.6, 6.1, 6.6, 7.1, 7.6, 8.1, 8.6], "epsilon_2": [0.0, 0.0, 0.032, 0.278, 0.994, 1.942, 2.924, 3.562, 3.831]}, "notes_on_the_results": {"remarks": ["HSE06's highest filled and lowest empty levels at Γ, which may be a defect's, lie 5.64, 5.37, 5.45, 5.34 eV apart in the cells. It puts the six levels on each side of the gap 1.16 eV further apart, on average, than r²SCAN does.", "Tauc's line is fitted to the cells' mean r²SCAN spectrum of independent electrons, raised by that much, where α is 30,000 to 200,000 cm⁻¹. α first reaches 10,000 cm⁻¹ at 5.80 eV and 100,000 cm⁻¹ at 6.45 eV.", "The cells' own indices are 1.887, 1.917, 1.861, 1.874, and those cells' mean density is 6.020 g/cm³."]}, "run_times": ["melt and quench on the learned potential PET-MAD-S 1.6 (with VASP's single points, to correct its pressure), 6 runs (99 to 102 atoms): 6,435 to 7,850 s each on 4 vCPUs (AMD EPYC).", "r²SCAN+rVV10 relaxation in VASP, 6 runs (99 to 102 atoms): 323 to 2,052 s each on 16 vCPUs (AMD EPYC, Intel Xeon).", "r²SCAN response to a field in VASP, 4 runs (99 to 102 atoms): 1,899 to 3,934 s each on 16 vCPUs (AMD EPYC).", "r²SCAN+rVV10 force constants in VASP, 4 runs (99 to 102 atoms): 661 to 867 s each on 16 vCPUs (AMD EPYC).", "r²SCAN+rVV10 elastic constants in VASP, 6 runs (99 to 102 atoms): 770 to 1,209 s each on 16 vCPUs (AMD EPYC, Intel Xeon).", "HSE06 levels in VASP, 4 runs (99 to 102 atoms): 173 to 305 s each on 16 vCPUs (AMD EPYC, Intel Xeon).", "r²SCAN optical spectrum in VASP, 4 runs (99 to 102 atoms): 730 to 966 s each on 16 vCPUs (AMD EPYC)."]}